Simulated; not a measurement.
{"formula": "Ba4Sr3Mg", "space_group": "P4/mmm", "property": "magnetic moments under pressure", "method": {"name": "r²SCAN, from cells of slightly less and more volume with the shape and atoms relaxed, at 0 K", "program": "dft", "known_error": "In our tests of r²SCAN on three strongly magnetic metals, the net moment's fall with pressure was within 12% of the measured one in two of them, but three times too small in YFe₂, and in 29 crystals whose d ln m/d ln V was 1 or more, another meta-GGA found no magnetic order in half, and typically differed by a factor of two in the rest."}, "caution": "Some of these results are doubtful; see the notes after them.", "values": {"log_moment_slope_with_log_volume": -0.08, "hydrostatic_bulk_modulus_GPa": 11.0}, "structure": {"cell": {"a": 4.305, "c": 24.77}, "sites": [["Ba", "2g", 0, 0, 0.1369], ["Ba", "2g", 0, 0, 0.4115], ["Sr", "1c", 0.5, 0.5, 0], ["Sr", "2h", 0.5, 0.5, 0.2716], ["Mg", "1d", 0.5, 0.5, 0.5]], "relaxed_in": "r²SCAN", "starting_structure": "a calculated one from the Alexandria database"}, "ground_state": {"method": "r²SCAN", "program": "dft", "energy_above_hull_meV_per_atom": 16, "magnetic_order": "ferrimagnetic", "kind_of_order_is_decided_in_this_method": false}, "notes_on_the_results": {"notes": ["Those differ slightly, which adds to the error of any difference between the runs, and can by itself fail a check.", "With 2% less and more volume (steps of 0.02 in ln V), and the shape and atoms relaxed, in the same magnetic order, the pressure changes by +0.23 and −0.21 GPa, which is a bulk modulus of 11.0 GPa. Each 1% of volume changes a by 0.37% and c by 0.26%.", "The integral of the spin density's size, which is 0.47 μB per atom, changes by +0.14% when squeezed and by −0.18% when stretched, so d ln m/d ln V is −0.08. The net moment changes by −0.030 and +0.027 μB per formula unit.", "Its elastic constants didn't settle whether the structure is mechanically stable, and these results are for it with its symmetry kept.", "The remaining notes are on the crystal's structure and ground state.", "The magnetic order is undecided, since a rougher run with opposed spins, which are slight within the atomic spheres, ended near or below parallel spins and wasn't followed up. DFT often gives a metal weak moments that the real one lacks, so this one's may not be real."]}, "run_times": {"this_property": ["r²SCAN relaxation in a fixed cell, 8 runs (8 atoms, 196 k-points, spin-polarised): from 26 s (1 step) to 1.8 min (3 steps) on 16 vCPUs (AMD EPYC), summing to 8.8 min.", "r²SCAN relaxation in a fixed cell (8 atoms, 196 k-points, spin-polarised, 3 steps): 8.5 min on 16 vCPUs (AMD EPYC).", "Together these used 4.6 vCPU-hours."]}}